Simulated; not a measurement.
{"formula": "CaLa2Pd9", "space_group": "P4/mmm", "property": "electric field gradients and quadrupole couplings", "method": {"name": "r²SCAN", "program": "dft", "known_error": "In our tests on 74 crystals, 83 quadrupole couplings of various elements lay typically 10% from the measured ones, and within 25% four times in five, though small ones can be far off."}, "caution": "Some of these results are doubtful; see the notes after them.", "structure": {"cell": {"a": 4.18, "c": 12.423}, "sites": [["Ca", "1a", 0, 0, 0], ["La", "2g", 0, 0, 0.3277], ["Pd", "1c", 0.5, 0.5, 0], ["Pd", "2e", 0, 0.5, 0.5], ["Pd", "2h", 0.5, 0.5, 0.3325], ["Pd", "4i", 0, 0.5, 0.1628]], "relaxed_in": "r²SCAN", "starting_structure": "a calculated one from the Alexandria database"}, "values": {"sites": null}, "ground_state": {"method": "r²SCAN", "program": "dft", "energy_above_hull_meV_per_atom": 22, "magnetic_order": "none"}, "notes_on_the_results": {"notes": ["The gradients are for atoms at rest. Vzz is the tensor's principal value of largest size, in 10²¹ V/m², and η its asymmetry. C_Q is the size of eQVzz/h, for ¹³⁹La, which has spin 7/2 and Q = +206 mb (Stone, IAEA, INDC(NDS)-0833, 2021). A site's number counts its element's sites in the structure's order. None is given as a value, since a gradient at La didn't settle.", "The gradient at La didn't settle, since its Vzz of about −0.50 changes by 0.30 on a coarser mesh of k-points.", "Vzz at other sites: Ca +0.09, Pd1 −8.25, Pd2 −12.5, Pd3 −13.6, Pd4 −11.9. Vzz at Ca is unsure, since it changes much with the k-points.", "At another element's site that isn't called unsure, a coarser mesh of k-points may change the gradient by up to a quarter, or by 0.04 × 10²¹ V/m² where it is small."]}, "run_times": {"this_property": ["r²SCAN single point with electric field gradients (12 atoms, 864 k-points): 12 s on 16 vCPUs (AMD EPYC).", "r²SCAN single point with electric field gradients (12 atoms, 392 k-points): 23 s on 4 vCPUs (Intel Xeon).", "Together these used 4.7 vCPU-minutes."]}}